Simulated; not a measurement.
{"subject": "InAs with Ge on 1.56% of the In sites (2.8×10²⁰ cm⁻³)", "series": ["Dopants on 1.56% of the In sites of InAs (2.8×10²⁰ cm⁻³)", "Ge on In in InAs"], "host": {"name": "InAs", "space_group": "F-43m", "conventional_vectors_ang": {"a": [6.082, 0.0, 0.0], "b": [0.0, 6.082, 0.0], "c": [0.0, 0.0, 6.082]}, "about": "Its lattice was relaxed beforehand in our DFT code, with r²SCAN+rVV10.", "conduction_edge_at": "Γ", "valence_edge_at": "Γ"}, "cell": {"about": "One neutral dopant in a periodic cell with the undoped lattice, so the dopants form an ordered array, all of them substitutional, with no pairs, clusters or compensating defects. It doesn't show whether so much can be dissolved, or how much of it would be active in a real sample. In particular, one neutral dopant can't form a negative DX centre by taking another's electron.", "formula": "In63As64Ge", "nearest_dopants_apart_ang": 17.2, "vectors_ang": [[0.0, 12.165, 12.165], [12.165, 0.0, 12.165], [12.165, 12.165, 0.0]]}, "structure": {"method": "r²SCAN in VASP 6.6.1 (our patched build), on a k-mesh of 3×3×3, through Γ, with our own optimiser. PBEsol first relaxed 6 starts with no symmetry in a cell of 64 atoms: the dopant on its site, with its neighbours moved out or in, with a bond broken in either of two ways, and shaken. r²SCAN then relaxed the lowest few there, each with the symmetry that it nearly had, and the best once more with no symmetry and a bond stretched. The lowest, and up to three others that might be lower at this concentration, were then relaxed in this cell. A form with less symmetry is taken only if it's lower by about 0.03 eV. In r²SCAN, a dopant whose valence differs from the replaced atom's began with a moment, and unless one is given lost it, or was lower without it. A hybrid's own relaxation, which wasn't run, might trap a carrier that this leaves free.", "site": "In site, beside 4 As", "point_group": "-43m", "keeps_the_site's_symmetry": true, "dopant's_move_ang": 0.0, "bonds_ang": ["As 2.515", "As 2.515", "As 2.515", "As 2.515"], "the_replaced_atom's_bonds_ang": ["As 2.634", "As 2.634", "As 2.634", "As 2.634"], "atoms_near_the_dopant_ang": ["Ge 0.000 0.000 0.000", "As 1.452 -1.452 -1.452", "As -1.452 1.452 -1.452", "As -1.452 -1.452 1.452", "As 1.452 1.452 1.452"]}, "lattice_strain": {"no_result": "It's left out, as this cell's k-mesh is too coarse. "}, "bands": {"method": "Each method is a self-consistent run in VASP 6.6.1 (our patched build) on the structure above, with a Gaussian smearing of 0.08 eV and no spin–orbit coupling. Our own script unfolds its orbitals by projecting them on the host's Bloch states. A doped cell's band edge is where most of the weight of the host's edge state has gone, so the dopant's own states may lie in the gap beyond it. Where the dopant splits degenerate states, an edge or valley is the mean of those that fold onto one k-point of the cell. Changes are from the same cell with no dopant, and an edge's own shift is against the mean potential at the cores of the host's atoms beyond the dopant's neighbours. A share on an atom is that of the weight within all the atoms' spheres. Carriers count as free where over half of their orbital (or 35%, if that gives a whole number of them) lies on the host's few states nearest the edge, or nearly all on its nearest dozen, and the edge itself holds some. Two filled orbitals that share one such state evenly count as one. The plane waves reach 430 eV, with the PAW files As_GW, Ge_d_GW and In_d_GW. The undoped host's Fermi surface for that many carriers comes from fine k-meshes of its primitive cell, in the same method, at 0 K, and gives the rigid bands' values. The unfolded band's shift and slope at 4 pairs of k-points then give the values with the dopant, and those with the same carriers in a uniform background in its place. Those points lie away from the array's Bragg planes, on HSE06's surface for the nearest of 0.5, 1, 2 or 3 carriers in the cell. An ordered array also slows an orbital just by mixing in the host's states that it folds nearby, as a random alloy wouldn't. So the slope is divided by that which the same mixture of up to 14 of the nearest would have in the rigid bands. The Fermi level and the edges keep the array's repulsion between those states, except among nearly level ones, whose mean is taken. The optical mass is ne²/ε₀ωp², with ωp unscreened, so a measured plasma edge lies lower by about √ε∞. It has no enhancement by phonons. None of these functionals has the carriers' dynamical screening, which narrows a real doped crystal's gap, and only the hybrid has part of their exchange. The absorption edge is the lowest vertical transition that the carriers don't block, whether or not it's allowed, with no excitons or band tails. The band that holds no carriers is taken to shift as its edge does.", "known_error": "The masses missed our check against measured plasma energies: for 10 pairs of host and dopant, HSE06's median error was 32%, and the meta-GGAs' 19 to 34%. In HSE06, Mo in In₂O₃ got no mass, and counts as a miss. P in Ge was within 1%, Sn in In₂O₃ about 10% too light, C in GaAs 45% too heavy, and Nb in SrTiO₃ 65% too light. Two labs' masses for Al in ZnO themselves differ by a factor of 1.8. The rise of the absorption edge, or of the Fermi level over the valence edge, missed our check: for 10 donors in oxides and GaN, HSE06's was always above the measured one, by a median of 0.24 eV, or 82%, and the meta-GGAs' by 0.23 to 0.29 eV. It had the right order in 39 of the 41 pairs of one lab's samples that differ by over 0.05 eV. The gap's narrowing by carriers missed our check: for Si in β-Ga₂O₃ and Zn in GaAs, HSE06 gave only about 12% of that inferred from measurements, and the meta-GGAs about 5%. In our tests on F in ZnO and Al in Si, a cutoff of 620 eV with finer grids moved the meta-GGAs' change of gap, Fermi level and mass by at most 1%. For Al in 54 atoms of Si, a finer k-mesh moved HSE06's by 3%, 1% and under 1%. The array's shape matters. For 147 dopants in two shapes of cell, scaled to one concentration, r²SCAN's change of gap differed by a median of 0.012 eV (28% of it), and for one in ten by over 0.04 eV, or more than its own size. Between two shapes of cell, for 120 donors and acceptors in r²SCAN, the dopant's effect on the Fermi level differed by a median of 0.006 eV (2% of its depth), and for one in ten by over 0.04 eV (9%). Its effect on the mass differed by under 4% of the mass for nine in ten.", "r²SCAN, a meta-GGA": {"k_mesh": "3×3×3, through Γ", "spin": "It was run without spin.", "outcome": "Each dopant gives 1 free electron to the host's conduction band, or 2.8×10²⁰ cm⁻³.", "gap_change_eV": -0.076, "conduction_edge": {"shift_eV": -0.095, "weight_kept_percent": 93, "on_the_dopant_percent": 2.4}, "valence_edge": {"shift_eV": -0.019, "weight_kept_percent": 99, "on_the_dopant_percent": 0.1}, "free_electrons": {"undoped_in_a_uniform_background": {"gap_change_eV": -0.004, "fermi_level_above_the_conduction_edge_eV": 1.201, "absorption_edge's_rise_eV": 1.259, "optical_mass_in_electron_masses": 0.231, "unscreened_plasma_energy_eV": 1.29}, "undoped_with_rigid_bands": {"fermi_level_above_the_conduction_edge_eV": 1.201, "absorption_edge's_rise_eV": 1.264, "optical_mass_in_electron_masses": 0.231, "unscreened_plasma_energy_eV": 1.29, "states_at_the_fermi_level_per_eV_cm3": 1.8e+21}, "rigid_bands'_change_with_spin_orbit_coupling": {"fermi_level's_depth_eV": -0.001, "optical_mass_percent": 0}}, "notes": ["We couldn't follow the unfolded band at the sampled k-points, where the dopant mixes strongly with it or another band crosses it, so it's given no Fermi level or mass."]}, "TASK, a meta-GGA made for band gaps": {"k_mesh": "3×3×3, through Γ", "spin": "It was run without spin.", "outcome": "Each dopant gives 1 free electron to the host's conduction band, or 2.8×10²⁰ cm⁻³.", "gap_change_eV": -0.106, "conduction_edge": {"shift_eV": -0.125, "weight_kept_percent": 90, "on_the_dopant_percent": 4.0, "split_between": [{"shift_eV": -0.125, "weight_percent": 90}, {"shift_eV": 0.658, "weight_percent": 9}]}, "valence_edge": {"shift_eV": -0.019, "weight_kept_percent": 99, "on_the_dopant_percent": 0.1}, "free_electrons": {"undoped_in_a_uniform_background": {"gap_change_eV": -0.011, "fermi_level_above_the_conduction_edge_eV": 1.133, "absorption_edge's_rise_eV": 1.196, "optical_mass_in_electron_masses": 0.253, "unscreened_plasma_energy_eV": 1.23}, "undoped_with_rigid_bands": {"fermi_level_above_the_conduction_edge_eV": 1.131, "absorption_edge's_rise_eV": 1.205, "optical_mass_in_electron_masses": 0.254, "unscreened_plasma_energy_eV": 1.23}}, "notes": ["We couldn't follow the unfolded band at the sampled k-points, where the dopant mixes strongly with it or another band crosses it, so it's given no Fermi level or mass."]}, "LAK, a meta-GGA made for gaps and bonding": {"k_mesh": "3×3×3, through Γ", "spin": "It was run without spin.", "outcome": "Each dopant gives 1 free electron to the host's conduction band, or 2.8×10²⁰ cm⁻³.", "gap_change_eV": -0.092, "conduction_edge": {"shift_eV": -0.109, "weight_kept_percent": 91, "on_the_dopant_percent": 3.2, "split_between": [{"shift_eV": -0.109, "weight_percent": 90}, {"shift_eV": 0.608, "weight_percent": 8}]}, "valence_edge": {"shift_eV": -0.018, "weight_kept_percent": 99, "on_the_dopant_percent": 0.1}, "free_electrons": {"undoped_in_a_uniform_background": {"gap_change_eV": -0.004, "fermi_level_above_the_conduction_edge_eV": 1.072, "absorption_edge's_rise_eV": 1.133, "optical_mass_in_electron_masses": 0.241, "unscreened_plasma_energy_eV": 1.26}, "undoped_with_rigid_bands": {"fermi_level_above_the_conduction_edge_eV": 1.073, "absorption_edge's_rise_eV": 1.138, "optical_mass_in_electron_masses": 0.241, "unscreened_plasma_energy_eV": 1.26, "states_at_the_fermi_level_per_eV_cm3": 1.8e+21}}, "notes": ["We couldn't follow the unfolded band at the sampled k-points, where the dopant mixes strongly with it or another band crosses it, so it's given no Fermi level or mass."]}, "no_result": {"HSE06": "It wasn't run in this cell."}}, "run_times": ["PBEsol relaxation of a doped cell in VASP, 6 runs (64 atoms): 128 to 386 s each on 16 vCPUs (AMD EPYC).", "r²SCAN relaxation of a doped cell in VASP, 4 runs (64 to 128 atoms): 1,706 to 6,270 s each on 32 vCPUs (AMD EPYC).", "r²SCAN bands of the doped cell in VASP (128 atoms): 3,500 s on 32 vCPUs (Intel Xeon).", "r²SCAN bands of the undoped cell in VASP (128 atoms): 5,635 s on 32 vCPUs (AMD EPYC).", "r²SCAN bands of the undoped cell with carriers in a uniform background in VASP (128 atoms): 5,594 s on 32 vCPUs (AMD EPYC).", "TASK bands of the doped cell in VASP (128 atoms): 7,900 s on 32 vCPUs (AMD EPYC).", "TASK bands of the undoped cell in VASP (128 atoms): 7,085 s on 32 vCPUs (AMD EPYC).", "TASK bands of the undoped cell with carriers in a uniform background in VASP (128 atoms): 17,311 s on 32 vCPUs (Intel Xeon).", "LAK bands of the doped cell in VASP (128 atoms): 5,537 s on 32 vCPUs (Intel Xeon).", "LAK bands of the undoped cell in VASP (128 atoms): 8,832 s on 32 vCPUs (AMD EPYC).", "LAK bands of the undoped cell with carriers in a uniform background in VASP (128 atoms): 7,544 s on 32 vCPUs (AMD EPYC).", "r²SCAN stress of the doped cell in VASP (128 atoms): 7,145 s on 32 vCPUs (Intel Xeon).", "r²SCAN stress of the undoped cell in VASP (128 atoms): 8,102 s on 32 vCPUs (AMD EPYC)."]}